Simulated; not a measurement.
{"formula": "Ba2Lu2O5", "space_group": "P4/mmm", "property": "refractive index and optical absorption", "method": {"name": "r²SCAN by independent particles, moved to HSE06's gap, without excitons, local fields, phonons or spin–orbit coupling", "program": "dft", "known_error": "In our tests on 54 crystals with direct gaps over 1.2 eV, it missed the refractive index measured below the gap by 3% on average, while Abbe numbers were about a quarter too high, and absorption near the edge was often only half the measured."}, "notes": ["r²SCAN puts lutetium's filled 4f level too high, so it may form the valence top here or mix into it, where a real crystal's doesn't.", "The onsets share the error of HSE06's gap. In our tests on 150 semiconductors to which it gave 1 to 4 eV, HSE06 missed the measured gap by 0.3 eV on average, and was up to about 1 eV too narrow in ionic ones.", "The remaining notes are on the crystal's structure and ground state.", "The gap in r²SCAN is typically 20 to 30% too narrow, by our tests."], "caution": "The crystal's structure or ground state is in some doubt; see the notes after the results.", "values": {"refractive_index_at_long_wavelengths": 1.96, "electronic_permittivity": 3.85, "refractive_index_at_589_nm": 2.0, "refractive_index_at_589_nm_by_polarisation": {"across c": 1.98, "along c": 2.05}, "birefringence_at_long_wavelengths": 0.052, "birefringence_at_589_nm": 0.061, "abbe_number": 32, "onset_of_direct_absorption_at_1_per_μm_eV": 4.05, "onset_above_band_gap_eV": 0.62, "onset_of_direct_absorption_at_10_per_μm_eV": 4.99, "direct_absorption_at_589_nm_per_μm": 0, "efficiency_of_an_ideal_solar_cell_0.5_μm_thick_by_direct_absorption_percent": 0.1}, "structure": {"cell": {"a": 4.307, "c": 8.331}, "sites": [["Ba", "1a", 0, 0, 0], ["Ba", "1b", 0, 0, 0.5], ["Lu", "2h", 0.5, 0.5, 0.2465], ["O", "1c", 0.5, 0.5, 0], ["O", "4i", 0, 0.5, 0.2869]], "relaxed_in": "r²SCAN", "starting_structure": "a calculated one from the Open Quantum Materials Database"}, "ground_state": {"method": "r²SCAN", "program": "dft", "energy_above_hull_meV_per_atom": 68, "magnetic_order": "none"}, "notes_on_the_results": {"notes": ["Every transition is moved up by 1.00 eV, which makes the least direct gap 3.43 eV, as in HSE06. That is also its band gap.", "The transition across r²SCAN's least direct gap, at M, is forbidden or nearly so: its Kane energy 2|p|²/m is under 0.01 eV. The first transition at that point whose mean Kane energy is 1 eV or more lies 2.94 eV higher.", "Direct absorption that is under 1 per μm, but can still matter in a thick piece, begins at the least direct gap of 3.43 eV.", "Some polarisation reaches 1 per μm at 4.02 eV, and at 4.38 eV all of them do, a spread of 0.36 eV. By axis, it is first reached at 4.02 eV across c and 4.38 eV along c.", "Up to 10 eV, the mean ε₂, smoothed, has peaks of 1.3 at 5.2 eV, 5.6 at 7.2 eV, 4.4 at 8.2 eV and 5.1 at 9.3 eV.", "The remaining notes are on the crystal's structure and ground state.", "Another structure of this formula, one built by analogy in space group Pbam, lies 38 meV per atom below the crystal."]}, "run_times": {"this_property": ["HSE06 single point (9 atoms, 64 k-points): 13 s on 16 vCPUs (AMD EPYC).", "r²SCAN single point with independent-particle optics, 2 runs (9 atoms, 100 k-points): 10 s (1 k-point for the optics, 35 empty bands) and 2.4 min (52 empty bands) on 4 vCPUs (AMD EPYC).", "Together these used 14 vCPU-minutes."]}}